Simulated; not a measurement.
{"formula": "Mg2SeS", "space_group": "P-4m2", "property": "relaxed structure and formation energy", "method": {"name": "r²SCAN", "program": "dft", "known_error": "On compounds other than oxides and halides in our tests, it missed measured formation enthalpies by 0.06 eV per atom and volumes by 1.6% on average. Its competing phases and elements may have used any of our builds. Put on one zero, their energies agreed within 0.13 meV per atom in nine of ten, but about one magnetic run in fifty ended in another state."}, "notes": ["A learned potential took the relaxation's first steps, and DFT finished it. No distortion of lower symmetry was looked for, except any that an order of spins or orbitals brings, so the crystal may be unstable against one.", "The hull is built from a list of measured and predicted phases of these elements, in the same method. Most of those were relaxed by a learned potential and then loosely by DFT, which in a few left the potential's cell as it was.", "The formation energy is relative to hcp Mg, trigonal Se and orthorhombic S₈.", "Our list of phases has no other structure of this formula, so none was compared.", "The relaxed crystal is itself among the listed phases, one from the Materials Project.", "The gap in r²SCAN is typically 20 to 30% too narrow, by our tests."], "values": {"formation_energy_eV_per_atom": -1.549, "energy_above_hull_meV_per_atom": 26, "cohesive_energy_eV_per_atom": 3.77, "band_gap_eV": 3.47, "gap_is_direct": true, "least_direct_gap_eV": 3.47, "density_g_per_cm3": 2.71, "volume_Å3_per_atom": 24.43, "magnetic_order": "none", "dimensions_of_bonding": 3, "is_polar": false, "nearest_neighbours_Å": {"Mg–S": 2.47, "Mg–Se": 2.56}, "neighbours": {"Mg": "2 S at 2.47 Å and 2 Se at 2.56 Å [MgS₂Se₂ tetrahedron]", "Se": "4 Mg at 2.56 Å", "S": "4 Mg at 2.47 Å"}, "shortest_distances_of_other_pairs_Å": {"Mg–Mg": 4.0}, "lowest_mixture_of_other_formulas": [{"formula": "MgS", "space_group": "Fm-3m", "share_of_atoms": 0.5, "formation_energy_eV_per_atom": -1.677, "structure_is_from": "the Materials Project"}, {"formula": "MgSe", "space_group": "P6_3mc", "share_of_atoms": 0.5, "formation_energy_eV_per_atom": -1.473, "structure_is_from": "the Materials Project"}], "energy_above_that_mixture_meV_per_atom": 26}, "structure": {"cell": {"a": 4.106, "c": 5.797}, "sites": [["Mg", "2g", 0, 0.5, 0.2627], ["Se", "1a", 0, 0, 0], ["S", "1c", 0.5, 0.5, 0.5]], "relaxed_in": "r²SCAN", "before_relaxation": {"source": "a calculated one from the Materials Project", "space_group": "P-4m2", "cell": {"a": 4.106, "c": 5.798}, "sites": [["Mg", "2g", 0, 0.5, 0.2624], ["Se", "1a", 0, 0, 0], ["S", "1c", 0.5, 0.5, 0.5]]}}, "notes_on_the_results": {"notes": ["Through its 2 Se and 2 S, Mg shares corners with 12 Mg (Mg–S/Se–Mg 107 to 112°).", "The MgSe in the mixture lies 11 meV per atom below a measured form, which is in space group Fm-3m (COD 9008673).", "No moments survive from a start with parallel spins.", "The band gap is direct, at Γ."]}, "run_times": {"relaxation_and_ground_state": ["The learned potential PET-MAD, first guess at the structure, which DFT may not use (4 atoms): 16 s on 4 vCPUs (AMD EPYC).", "r²SCAN single point, 2 runs (4 atoms): 4 s (96 k-points, spin-polarised) and 6 s (392 k-points) on 4 vCPUs.", "r²SCAN relaxation (4 atoms, 96 k-points, 4 steps): 5 s on 4 vCPUs (AMD EPYC 9R14).", "r²SCAN single point with band energies, 2 runs (4 atoms, 96 k-points): 3 s (bands at 3 k-points) and 7 s (bands at 78 k-points) on 4 vCPUs (Intel Xeon 6975P-C).", "Together these used 2.7 vCPU-minutes."]}}